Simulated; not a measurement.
{"property": "core-level binding energies and their shifts (XPS)", "surface": "bare Al(111)", "species": "Si2Cl6 (hexachlorodisilane), adsorbed whole. 2 of its Cl are each bonded to 1 Al of the surface; 1 of its Si is bonded to 1 Al of the surface.", "structure_from": "r²SCAN+rVV10 in our DFT code relaxed it, after a search with a learned potential. It's the lowest structure found in which the adsorbate stays whole, but the search also met a lower product of a reaction. In that functional it lies at -1.10 eV from the clean slab and the free adsorbate.", "series": ["Core levels after adsorption of Si2Cl6 on the close-packed faces of bare metals, changing the metal"], "slab": "The slab was cut from the bulk crystal, with 4 atomic layers. The lowest 2 are held at the bulk's places. Here its cell has 64 Al, 2 Si and 6 Cl in all, on 1.10 nm², which makes 0.91 of the added species per nm².", "definition": "A binding energy is the energy that takes one electron out of that atom's core shell, with the other electrons relaxed and the nuclei held, as in the main line of an X-ray photoelectron spectrum (XPS). It counts from the Fermi level. For a shift from a gas, the clean face's work function is added. A shift is this line less the other, so that a positive one is a higher binding energy. Its initial-state part is the change in the depth of the shell's Kohn–Sham level without a hole, and its final-state part is the rest, which is negative where the hole is better screened. Satellites, multiplets and vibrations are left out.", "method": "Plane-wave PAW DFT in VASP 6.6.1, in r²SCAN, RPBE and PBEsol, all on that one structure, with a cutoff of 450 eV, real-space projectors, Gaussian smearing of 0.15 eV, a Γ-centred 3×3 mesh, and the Coulomb kernel cut off across the vacuum. The PAW files are Al_GW, Si_GW and Cl_GW. Each energy is the difference of two self-consistent total energies, with and without the hole (ΔSCF). The hole is spherical and has no spin, and the rest of the core is frozen. The runs have no spin. The electron goes to the Fermi level. Our own classical correction, for a charge and its mirror image with the calculated dipole, takes out the repulsion of the hole's periodic images. Charges are Bader's, from critic2, and count the hole's own. They're only a rough guide to a shift, since a hole makes its atom's basin swell, and the border between two atoms of one element moves easily. So a species' gain of Bader electrons overstates what the hole draws from the slab, most of all where its atom is bonded to the surface. A bond here is a distance within about 0.4 Å of the sum of two covalent radii.", "scale": "The calculation gives only differences, so each functional is made to match one measured line of each element, which no shift depends on: Si 2p3/2 at 107.1 eV in SiH4 gas (our estimate from the 107.3 eV that Ozaki et al., 2016 give for Si 2p, which we take for the doublet's centre); Cl 2p3/2 at 207.39 eV in HCl gas (as given by Beach, 1985); Al 2p3/2 at 72.7 eV from the Fermi level in aluminium (as given by Preobrajenski et al., 2021).", "known_errors": "Our lab check was on faces of metals, clean and with atoms or small molecules. r²SCAN missed 19 measured shifts of the substrate's own top atoms by 0.07 eV on average, or 20% of their mean size (RPBE by 0.06 eV and PBEsol by 0.06 eV), and by 0.1 at most, and had the right sign in 15 of the 15 of 0.2 eV or more. It missed 34 binding energies by 0.20 eV on average, or 0.05% (RPBE by 0.26 eV and PBEsol by 0.27 eV), and by 0.7 at most. In a change of those from one species or surface to another it missed by 0.29 eV, or 23% of the changes' mean size. That met our own marks. It had no case like this one, with such a species on this sort of substrate, so these values' errors may be larger. On the molecules by which we chose the PAW files, r²SCAN's shifts differed on average from those of all-electron PySCF, whose whole core relaxes, by 0.18 eV for Si (7%; 6 molecules; 0.11 eV in the final-state part alone), 0.09 eV for Cl (3%; 7 molecules; 0.03 eV in the final-state part alone) and 0.15 eV for Al (6%; 6 molecules; 0.09 eV in the final-state part alone). In tests on Al, Cu or Ru, a line moved by 0.02 eV on average and 0.07 at most with the holes twice as far apart, at the same coverage (6 holes, in PBEsol); by 0.01 eV on average and 0.02 at most with a finer k-mesh (6 holes, in PBEsol); by 0.04 eV on average and 0.14 at most with a cutoff of 600 eV and exact projectors (6 holes, in r²SCAN). At the top of a tall species the holes' distance moved one by 0.11 eV. No thicker slab of a metal was tested. No shift of a surface species from a free molecule was checked against measurements, and such a one also has the error of the face's vacuum level. The lines are for this coverage, and include the field of the species in the other cells. In three PBEsol tests outside metals, a quarter of the coverage moved a line by 0.14 to 0.37 eV, or 14 to 27% of the species' change to the vacuum level. A line also depends on its structure: bonds 0.02 Å shorter moved one molecule's Hf 4f by 0.22 eV.", "doubts_on_the_structure": ["It counts as whole, but has 2 Si–Cl bonds stretched by over 18%, and so has gone part of the way to a reaction."], "substrate": {"about": "Its own lines are of a hole in a supercell of 64 atoms of the bulk crystal, at the slab's calculated lattice. The scales' crystals have lattices of their own, so even a pure metal's line can differ a little from the one that sets its scale.", "binding_energy_eV": {"Al 2p3/2": {"r²SCAN": 72.65, "RPBE": 72.64, "PBEsol": 72.64}}, "clean_face's_work_function_eV": {"r²SCAN": 4.07, "RPBE": 3.97, "PBEsol": 4.1}, "work_function_with_the_species_in_r²SCAN_eV": 4.87}, "lines": [{"line": "Si 2p3/2", "atom": "Si1", "which_is": "Si in Si2Cl6, bonded to Cl and Si, and to Al of the surface", "atoms_like_it_with_itself": 1, "bond_lengths_ang": {"Cl": [2.07], "Si": [2.39], "surface Al": [2.49]}, "height_over_the_clean_face's_outermost_heavy_atom_ang": 2.6, "binding_energy_eV": {"r²SCAN": 101.06, "RPBE": 101.03, "PBEsol": 101.09}, "shifts": [{"from": "free Si2Cl6's Si bonded to 3 Cl and Si", "eV": {"r²SCAN": -4.05, "RPBE": -3.96, "PBEsol": -3.86}, "initial-state_part_in_r²SCAN_eV": -1.49, "final-state_part_in_r²SCAN_eV": -2.56}], "in_r²SCAN": {"bader_charge_without_and_with_the_hole_e": [0.81, 0.19], "species'_gain_of_bader_electrons_with_the_hole": 0.71, "correction_for_the_hole's_images_already_included_eV": -0.01}}, {"line": "Cl 2p3/2", "atom": "Cl2", "which_is": "Cl in Si2Cl6, bonded to Al of the surface", "atoms_like_it_with_itself": 2, "bond_lengths_ang": {"surface Al": [2.32]}, "height_over_the_clean_face's_outermost_heavy_atom_ang": 2.6, "binding_energy_eV": {"r²SCAN": 198.73, "RPBE": 198.72, "PBEsol": 198.78}, "shifts": [{"from": "free Si2Cl6's Cl bonded to Si", "eV": {"r²SCAN": -3.66, "RPBE": -3.64, "PBEsol": -3.54}, "initial-state_part_in_r²SCAN_eV": -1.0, "final-state_part_in_r²SCAN_eV": -2.66}], "in_r²SCAN": {"bader_charge_without_and_with_the_hole_e": [-0.78, -0.12], "species'_gain_of_bader_electrons_with_the_hole": 0.44, "correction_for_the_hole's_images_already_included_eV": -0.02}}, {"line": "Si 2p3/2", "atom": "Si3", "which_is": "Si in Si2Cl6, bonded to 3 Cl and Si", "atoms_like_it_with_itself": 1, "bond_lengths_ang": {"Cl": [2.04, 2.06, 2.06], "Si": [2.39]}, "height_over_the_clean_face's_outermost_heavy_atom_ang": 4.0, "binding_energy_eV": {"r²SCAN": 102.43, "RPBE": 102.24, "PBEsol": 102.26}, "shifts": [{"from": "free Si2Cl6's Si bonded to 3 Cl and Si", "eV": {"r²SCAN": -2.69, "RPBE": -2.74, "PBEsol": -2.69}, "initial-state_part_in_r²SCAN_eV": -0.73, "final-state_part_in_r²SCAN_eV": -1.96}], "in_r²SCAN": {"bader_charge_without_and_with_the_hole_e": [2.08, 1.31], "species'_gain_of_bader_electrons_with_the_hole": 0.64, "correction_for_the_hole's_images_already_included_eV": -0.05}}, {"line": "Cl 2p3/2", "atom": "Cl4", "which_is": "Cl in Si2Cl6, bonded to Si", "atoms_like_it_with_itself": 4, "bond_lengths_ang": {"Si": [2.04]}, "height_over_the_clean_face's_outermost_heavy_atom_ang": 5.9, "doubt": "The hole draws much of an electron from the slab, although it lies over 4 Å above the surface. That state may be weak in a spectrum, whose main line would then lie higher.", "binding_energy_eV": {"r²SCAN": 199.97, "RPBE": 199.9, "PBEsol": 199.89}, "shifts": [{"from": "free Si2Cl6's Cl bonded to Si", "eV": {"r²SCAN": -2.42, "RPBE": -2.47, "PBEsol": -2.43}, "initial-state_part_in_r²SCAN_eV": -0.83, "final-state_part_in_r²SCAN_eV": -1.59}], "in_r²SCAN": {"bader_charge_without_and_with_the_hole_e": [-0.73, -0.06], "species'_gain_of_bader_electrons_with_the_hole": 0.6, "range_of_the_like_atoms'_initial-state_shifts_from_this_one_eV": [-0.21, 0.09], "correction_for_the_hole's_images_already_included_eV": -0.23}}, {"line": "Al 2p3/2", "atom": "Al5", "which_is": "surface Al bonded to 7 Al, and to Cl of the species", "atoms_like_it_with_itself": 2, "bond_lengths_ang": {"Al": "2.81 to 3.01", "species Cl": [2.32]}, "height_over_the_clean_face's_outermost_heavy_atom_ang": 0.3, "binding_energy_eV": {"r²SCAN": 73.08, "RPBE": 73.09, "PBEsol": 73.09}, "shifts": [{"from": "the substrate's own line", "eV": {"r²SCAN": 0.43, "RPBE": 0.45, "PBEsol": 0.45}, "initial-state_part_in_r²SCAN_eV": 0.42, "final-state_part_in_r²SCAN_eV": 0.01}], "in_r²SCAN": {"bader_charge_without_and_with_the_hole_e": [0.6, -0.64], "correction_for_the_hole's_images_already_included_eV": 0.0}}, {"line": "Al 2p3/2", "atom": "Al6", "which_is": "surface Al bonded to 9 Al, and to Si of the species", "atoms_like_it_with_itself": 1, "bond_lengths_ang": {"Al": "2.84 to 2.89", "species Si": [2.49]}, "height_over_the_clean_face's_outermost_heavy_atom_ang": 0.1, "binding_energy_eV": {"r²SCAN": 72.53, "RPBE": 72.58, "PBEsol": 72.59}, "shifts": [{"from": "the substrate's own line", "eV": {"r²SCAN": -0.12, "RPBE": -0.06, "PBEsol": -0.05}, "initial-state_part_in_r²SCAN_eV": -0.15, "final-state_part_in_r²SCAN_eV": 0.03}], "in_r²SCAN": {"bader_charge_without_and_with_the_hole_e": [0.48, -1.08], "correction_for_the_hole's_images_already_included_eV": 0.0}}], "agreement_of_the_functionals": {"shifts_whose_sign_they_agree_on": 5, "shifts_whose_sign_they_disagree_on": 0, "other_shifts_within_0.1_eV_of_zero_in_one_or_more": 1, "their_mean_span": "0.08 eV, or 4% of the shifts' mean size"}, "clean_face's_top_atoms'_binding_energies_in_r²SCAN_eV": ["Al bonded to 9 Al, 0.0 Å deep: 72.58", "Al bonded to 12 Al, 2.3 Å deep: 72.63"], "structure": {"about": "In Å, with z along the outward normal. The atoms with lines are numbered, and the rest of the species and the slab's nearest atoms follow.", "cell_ang": [[11.281, 0.0, 0.0], [-5.641, 9.77, 0.0], [0.0, 0.0, 23.0]], "atoms": ["Si1 0.00 0.00 0.00", "Cl2 -1.26 -2.21 0.00", "Si3 -1.69 0.98 1.38", "Cl4 -1.26 0.73 3.35", "Al5 -1.41 -2.46 -2.30", "Al6 0.01 -0.01 -2.49", "Cl 1.28 2.20 0.01", "Cl 1.45 -0.84 1.22", "Cl -3.55 0.17 1.02", "Cl -1.92 2.99 1.02", "Al 1.43 2.45 -2.30", "Al -2.82 -4.89 -2.56", "Al -4.23 -2.45 -2.59", "Al 0.02 -4.90 -2.56", "Al -2.83 0.01 -2.62", "Al -1.42 2.44 -2.62", "Al 1.42 0.81 -4.84", "Al 0.00 -1.63 -4.84", "Al 2.87 -0.02 -2.58", "Al 1.45 -2.47 -2.58", "Al -1.39 0.80 -4.89", "Al -1.39 -4.06 -4.85", "Al -2.79 -1.65 -4.88"]}, "run_times": ["the ground state of a slab in VASP, in PBEsol and then RPBE and then r²SCAN (72 atoms): 555 s on 16 vCPUs (Intel Xeon).", "a core hole of a slab in VASP, in PBEsol and then RPBE and then r²SCAN, 6 runs (72 atoms): 454 to 764 s each on 16 vCPUs (AMD EPYC, Intel Xeon)."]}